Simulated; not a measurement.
{"formula": "Mg4SiS6", "space_group": "Cc", "property": "effective masses", "method": {"name": "r²SCAN without spin–orbit coupling or phonons, as the bare bands' conductivity masses, averaged over each edge's carriers at 300 K", "program": "The DFT code and BoltzTraP2 26.3.1", "known_error": "In our tests against HSE06 with spin–orbit coupling, r²SCAN's mean masses were 8% off for the electrons of 12 semiconductors and 13% off for the holes of nine, which were mostly too light."}, "notes": ["A carrier's mass is the harmonic mean over directions.", "The distance to the next band is the least at one k-point, among the states within 0.1 eV of the edge.", "The remaining notes are on the crystal's structure and ground state.", "The gap in r²SCAN is typically 20 to 30% too narrow, by our tests."], "values": {"electron_mass_mₑ": 0.41, "electron_masses_by_direction_mₑ": {"normal to the ab plane": 0.39, "along a": 0.4, "along b": 0.45}, "electron_density_of_states_mass_mₑ": 0.4, "effective_density_of_conduction_states_at_300_K_per_cm3": 6.4e+18, "conduction_bottom_at": "Γ", "distance_to_the_next_conduction_band_eV": 0.68, "hole_mass_mₑ": 1.3, "hole_masses_by_direction_mₑ": {"at 2° from a": 0.69, "along b": 1.4, "at 2° from the normal to the ab plane": 6.0}, "hole_density_of_states_mass_mₑ": 1.5, "effective_density_of_valence_states_at_300_K_per_cm3": 4.6e+19, "valence_top_at": "Γ", "distance_to_the_next_valence_band_eV": 0.0}, "structure": {"cell": {"a": 12.115, "b": 6.878, "c": 12.183, "beta": 110.7}, "sites": [["Mg", "4a", 0, 0.0857, 0], ["Mg", "4a", 0.1338, 0.3139, 0.3487], ["Mg", "4a", 0.3211, 0.385, 0.6918], ["Mg", "4a", 0.3477, 0.1105, 0.0028], ["Si", "4a", 0.0698, 0.2233, 0.7528], ["S", "4a", 0.1182, 0.472, 0.6771], ["S", "4a", 0.1373, 0.032, 0.206], ["S", "4a", 0.1434, 0.2693, 0.9368], ["S", "4a", 0.3236, 0.2433, 0.5073], ["S", "4a", 0.3843, 0.2693, 0.1959], ["S", "4a", 0.4514, 0.277, 0.8871]], "relaxed_in": "r²SCAN", "starting_structure": "a calculated one from the Alexandria database"}, "ground_state": {"method": "r²SCAN", "program": "dft", "energy_above_hull_meV_per_atom": 44, "magnetic_order": "none"}, "run_times": {"this_property": ["r²SCAN single point with band energies, 6 runs (22 atoms, 24 k-points): from 11 s (bands at 34 k-points) to 61 s (bands at 320 k-points) on 16 vCPUs (AMD EPYC), summing to 4.0 min.", "BoltzTraP2, band interpolation and Boltzmann transport (22 atoms, 6 bands, 517 irreducible k-points): 14 s on 4 vCPUs (AMD EPYC).", "Together these used 64 vCPU-minutes."]}}